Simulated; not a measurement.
{"formula": "Sc", "space_group": "P6_3/mmc", "property": "the elastic constants, and the bulk, shear and Young's moduli", "method": {"name": "small strains, starting from the crystal as relaxed in AM05", "program": "VASP 6.6.1", "run_in": "AM05", "as_run": ["VASP strained the relaxed crystal, in AM05."], "in_general": "The cell is strained slightly along each independent direction, its atoms are relaxed, and the elastic constants are read from the stresses, in the ground state's own method and magnetic order. The moduli are Hill's means for a dense polycrystal at 0 K. They say how a perfect crystal gives at first, and nothing of when it yields or breaks. Our DFT code, VASP or ABINIT gives the forces and stresses, and our own scripts fit the constants to them. Outside our DFT code they also relax the atoms, and they correct VASP's stress for its cutoff."}, "notes": ["VASP strained the relaxed crystal, in AM05."], "structure": {"cell": {"a": 3.285, "c": 5.102}, "sites": [["Sc", "2c", "1/3", "2/3", 0.25]], "relaxed_in": "AM05", "starting_structure": "a measured one from the Crystallography Open Database"}, "values": {"bulk_modulus_in_GPa": 56, "shear_modulus_in_GPa": 34, "Young's_modulus_in_GPa": 85}, "notes_on_the_results": {"notes": ["Elastic constants in GPa (atoms relaxed under strains of about 2%, x along a and y in the plane of a and b): C₁₁ = 106, C₁₂ = 38.6, C₁₃ = 28.4, C₃₃ = 106, C₄₄ = 31.7.", "A polycrystal, by Hill's mean: bulk modulus 56.4 GPa, shear modulus 34.1 GPa, Young's modulus 85.1 GPa, Poisson's ratio 0.25."]}, "run_times": {"this_calculation": ["The learned potential PET-OMat, finite-difference Hessian to precondition DFT's relaxation, 4 runs (2 atoms): 1 to 9 s each on 4 vCPUs (AMD EPYC), summing to 20 s.", "VASP, AM05 relaxation in a fixed cell for the elastic constants, 4 runs (2 atoms, 10,000 k-points): from 49 s (1 step) to 11 min (3 steps) on 16 vCPUs, summing to 19 min.", "Together these used 5.0 vCPU-hours."]}}